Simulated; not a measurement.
{"material": "β-Al₀.₇₅In₀.₅Ga₀.₇₅O₃/β-Al₀.₂₅Ga₁.₇₅O₃ on β-Ga₂O₃(010)", "family": "junctions of β-Ga₂O₃'s alloys", "design": {"substrate": "beta-Ga2O3", "face": "010", "first": "beta-Al0.75In0.5Ga0.75O3", "second": "beta-Al0.25Ga1.75O3"}, "junction": "β-Al₀.₇₅In₀.₅Ga₀.₇₅O₃/β-Al₀.₂₅Ga₁.₇₅O₃ on β-Ga₂O₃(010)", "structure": "β-gallia", "substrate": "β-Ga₂O₃", "face": "(010)", "method": {"program": "dft", "version": "0.2.0 for most permittivities and relaxations of superlattices", "settings": "PAW at 520 eV. Each layer is relaxed in r²SCAN as a strained bulk crystal. Its band edges are those of a dielectric-dependent hybrid, which is PBE0 with its share of exact exchange set once to the inverse of the layer's electronic permittivity in r²SCAN. r²SCAN adds the shifts from a finer k-mesh and from spin–orbit coupling. The potentials at the atoms of an r²SCAN superlattice line up the two layers, whose middles are held while the interfaces relax, and the barriers are the mean of its two interfaces'."}, "check_against_measurements": {"summary": "The barrier for electrons was compared with 10 measured junctions of β-(Al,Ga)₂O₃ on β-Ga₂O₃ (Bhuiyan et al., 2020, 2021 and 2023; Wakabayashi et al., 2018), each a valence offset from photoemission plus measured gaps, with up to 52% Al, which was rounded to eighths. Its mean error was 0.07 eV in a value and 0.12 eV in a change between two junctions, but nine of the ten come from one laboratory and are uncertain by 0.15 to 0.2 eV, and four are on (100), which isn't offered here since its calculated value depends by up to 0.2 eV on where the alloy's cell is cut. The barrier for holes, on which the type of alignment rests, failed its check, and the face's effect, alloys with In or more Al, other substrates and the gaps are unchecked.", "properties": {"barrier for electrons": {"bar": "met", "least_change_taken_as_resolved": "0.2 eV"}}, "failed": {"barrier for holes": "an error in a change of 0.133 eV, against a bar of 0.06 and 0.125 for predicting no change"}}, "warnings": "An alloy is one small ordered cell, the interfaces are undoped, and the atoms don't vibrate. Whether a layer could be grown, or would relax its strain, separate or take another structure, is untested.", "definitions": "The barrier for electrons is the second layer's conduction edge less the first's, and that for holes is the first's valence edge less the second's. Of the four methods, the last is the result, and the only one that the check against measurements speaks of. The substrate only sets the lattice in the plane. Strain is positive under tension, against a lattice that in an alloy is interpolated linearly between calculated ones.", "barriers_from_the_first_layer_into_the_second_eV": {"r²SCAN": {"electrons": 0.235, "holes": 0.084}, "HSE06": {"electrons": 0.297, "holes": 0.094}, "dielectric-dependent hybrid": {"electrons": 0.264, "holes": 0.017}, "that hybrid with spin–orbit coupling": {"electrons": 0.264, "holes": 0.016}}, "calculated_alignment": "between straddling and staggered, as one barrier is under 0.1 eV", "layers": [{"material": "β-Al₀.₇₅In₀.₅Ga₀.₇₅O₃", "is_an_ordered_model_of_an_alloy": true, "strains_along_the_cell_vectors_in_the_plane_percent": [-0.58, -1.57], "principal_strains_in_the_plane_percent": [-2.19, -0.32], "strain_along_the_growth_percent": 1.06, "mean_bonds_A": {"In–O": 2.129, "Al–O": 1.969, "Al–O in tetrahedra": 1.795, "Ga–O in tetrahedra": 1.834}, "electronic_permittivity_r2scan": 3.53, "share_of_exact_exchange": 0.284, "orbitals_of_the_edges_r2scan": {"valence": {"O 2p": 0.988, "Ga 3d": 0.006}, "conduction": {"O 2s": 0.274, "O 2p": 0.111, "In 5s": 0.217, "In 5p": 0.017, "Al 3s": 0.091, "Al 3p": 0.006, "Ga 4s": 0.274, "Ga 4p": 0.01}}, "gap_eV": {"r²SCAN": 2.834, "HSE06": 3.902, "dielectric-dependent hybrid": 4.958, "that hybrid with spin–orbit coupling": 4.96}, "structure_before_relaxing_A": {"symbols": ["O", "O", "O", "O", "O", "O", "O", "O", "O", "O", "O", "O", "In", "In", "Al", "Al", "Al", "Ga", "Ga", "Ga"], "cell": [[5.809, 0.0, 0.0], [-2.925066, 11.899769, 0.0], [0.0, 0.0, 3.107559]], "positions": [[0.156354, 1.963462, 0.0], [2.764431, 2.05866, 0.0], [0.04208, 5.902285, 0.0], [2.841854, 5.997484, 0.0], [0.119503, 9.841109, 0.0], [2.72758, 9.936307, 0.0], [4.304387, 0.047599, 1.553779], [1.582036, 3.891225, 1.553779], [4.190113, 3.986423, 1.553779], [-1.306179, 7.913346, 1.553779], [1.301898, 8.008545, 1.553779], [-1.420453, 11.85217, 1.553779], [2.990452, 4.045922, 0.0], [-0.106518, 7.853848, 0.0], [1.356015, 1.903963, 1.553779], [1.527919, 9.995806, 1.553779], [4.354899, 1.070979, 0.0], [-1.470965, 10.82879, 0.0], [-0.008432, 4.878905, 1.553779], [2.892366, 7.020864, 1.553779]]}, "structure_after_relaxing_A": {"symbols": ["O", "O", "O", "O", "O", "O", "O", "O", "O", "O", "O", "O", "In", "In", "Al", "Al", "Al", "Ga", "Ga", "Ga"], "cell": [[5.809, 0.0, 0.0], [-2.925066, 11.899769, 0.0], [0.0, 0.0, 3.116755]], "positions": [[0.145768, 1.763473, 0.0], [2.730091, 1.828496, 0.0], [0.08086, 5.777494, -0.0], [2.831987, 6.11677, 0.0], [0.20731, 10.056605, -0.0], [2.676841, 10.110533, 0.0], [4.335974, 0.114774, 1.558378], [1.464657, 3.661762, 1.558378], [4.296763, 3.858793, 1.558378], [-1.407776, 8.064167, 1.558378], [1.417323, 8.223108, 1.558378], [-1.449394, 11.843774, 1.558378], [2.943137, 3.968945, 0.0], [-0.047449, 7.909539, -0.0], [1.278497, 1.741991, 1.558378], [1.56791, 10.180794, 1.558378], [4.339036, 0.994394, 0.0], [-1.466101, 10.881719, -0.0], [0.01287, 4.787979, 1.558378], [2.881037, 7.112582, 1.558378]]}}, {"material": "β-Al₀.₂₅Ga₁.₇₅O₃", "is_an_ordered_model_of_an_alloy": true, "strains_along_the_cell_vectors_in_the_plane_percent": [0.41, 0.46], "principal_strains_in_the_plane_percent": [0.41, 0.48], "strain_along_the_growth_percent": -0.43, "mean_bonds_A": {"Al–O": 1.945, "Ga–O": 1.997, "Ga–O in tetrahedra": 1.846}, "electronic_permittivity_r2scan": 3.67, "share_of_exact_exchange": 0.272, "orbitals_of_the_edges_r2scan": {"valence": {"O 2p": 0.985, "Ga 4p": 0.006, "Ga 3d": 0.006}, "conduction": {"O 2s": 0.312, "O 2p": 0.026, "Al 3s": 0.039, "Ga 4s": 0.607, "Ga 4p": 0.015}}, "gap_eV": {"r²SCAN": 3.154, "HSE06": 4.292, "dielectric-dependent hybrid": 5.239, "that hybrid with spin–orbit coupling": 5.24}, "structure_before_relaxing_A": {"symbols": ["O", "O", "O", "O", "O", "O", "O", "O", "O", "O", "O", "O", "Al", "Ga", "Ga", "Ga", "Ga", "Ga", "Ga", "Ga"], "cell": [[5.809, 0.0, 0.0], [-2.925066, 11.899769, 0.0], [0.0, 0.0, 3.014985]], "positions": [[0.156354, 1.963462, 0.0], [2.764431, 2.05866, 0.0], [0.04208, 5.902285, 0.0], [2.841854, 5.997484, 0.0], [0.119503, 9.841109, 0.0], [2.72758, 9.936307, 0.0], [4.304387, 0.047599, 1.507493], [1.582036, 3.891225, 1.507493], [4.190113, 3.986423, 1.507493], [-1.306179, 7.913346, 1.507493], [1.301898, 8.008545, 1.507493], [-1.420453, 11.85217, 1.507493], [2.990452, 4.045922, 0.0], [-0.106518, 7.853848, 0.0], [1.356015, 1.903963, 1.507493], [1.527919, 9.995806, 1.507493], [4.354899, 1.070979, 0.0], [-1.470965, 10.82879, 0.0], [-0.008432, 4.878905, 1.507493], [2.892366, 7.020864, 1.507493]]}, "structure_after_relaxing_A": {"symbols": ["O", "O", "O", "O", "O", "O", "O", "O", "O", "O", "O", "O", "Al", "Ga", "Ga", "Ga", "Ga", "Ga", "Ga", "Ga"], "cell": [[5.809, 0.0, 0.0], [-2.925066, 11.899769, 0.0], [0.0, 0.0, 3.009877]], "positions": [[0.160487, 1.993425, 0.0], [2.79136, 2.129432, 0.0], [0.03143, 5.880489, 0.0], [2.842587, 5.92308, 0.0], [0.115785, 9.829417, 0.0], [2.735962, 9.956781, 0.0], [4.311138, 0.058715, 1.504938], [1.615019, 3.909708, 1.504938], [4.132336, 4.01775, 1.504938], [-1.324289, 7.877501, 1.504938], [1.308981, 7.993755, 1.504938], [-1.411767, 11.883042, 1.504938], [2.973799, 4.062206, 0.0], [-0.103024, 7.811971, 0.0], [1.385064, 1.917858, 1.504938], [1.520453, 10.008525, 1.504938], [4.359147, 1.108296, 0.0], [-1.46156, 10.830242, 0.0], [-0.025392, 4.829126, 1.504938], [2.881826, 6.976373, 1.504938]]}}], "superlattice": {"thicknesses_A": {"β-Al₀.₂₅Ga₁.₇₅O₃": 10.5, "β-Al₀.₇₅In₀.₅Ga₀.₇₅O₃": 10.9}, "atoms_held": [2, 5, 9, 12, 16, 19, 22, 25, 29, 32, 36, 39, 44, 47, 50, 53, 58, 61, 64, 67, 71, 74, 78, 81, 85, 88, 93, 96, 100, 103, 107, 110, 113, 116, 121, 124, 127, 130, 135, 138], "structure_before_relaxing_A": {"symbols": ["O", "O", "O", "O", "O", "O", "O", "O", "O", "O", "O", "O", "O", "O", "O", "O", "O", "O", "O", "O", "O", "O", "O", "O", "O", "O", "O", "O", "O", "O", "O", "O", "O", "O", "O", "O", "O", "O", "O", "O", "O", "O", "Al", "Al", "Al", "Al", "Ga", "Ga", "Ga", "Ga", "Ga", "Ga", "Ga", "Ga", "Ga", "Ga", "Ga", "Ga", "Ga", "Ga", "Ga", "Ga", "Ga", "Ga", "Ga", "Ga", "Ga", "Ga", "Ga", "Ga", "O", "O", "O", "O", "O", "O", "O", "O", "O", "O", "O", "O", "O", "O", "O", "O", "O", "O", "O", "O", "O", "O", "O", "O", "O", "O", "O", "O", "O", "O", "O", "O", "O", "O", "O", "O", "O", "O", "O", "O", "O", "O", "In", "In", "In", "In", "In", "In", "In", "Al", "Al", "Al", "Al", "Al", "Al", "Al", "Al", "Al", "Al", "Ga", "Ga", "Ga", "Ga", "Ga", "Ga", "Ga", "Ga", "Ga", "Ga", "Ga"], "cell": [[5.809, 0.0, 0.0], [-2.925066, 11.899769, 0.0], [0.0, 0.0, 21.443212]], "positions": [[0.160487, 1.993425, 0.0], [0.160487, 1.993425, 3.009877], [0.160487, 1.993425, 6.019754], [0.160487, 1.993425, 9.029631], [2.79136, 2.129432, 3.009877], [2.79136, 2.129432, 6.019754], [2.79136, 2.129432, 9.029631], [0.03143, 5.880489, 0.0], [0.03143, 5.880489, 3.009877], [0.03143, 5.880489, 6.019754], [0.03143, 5.880489, 9.029631], [2.842587, 5.92308, 3.009877], [2.842587, 5.92308, 6.019754], [2.842587, 5.92308, 9.029631], [0.115785, 9.829417, 0.0], [0.115785, 9.829417, 3.009877], [0.115785, 9.829417, 6.019754], [0.115785, 9.829417, 9.029631], [2.735962, 9.956781, 3.009877], [2.735962, 9.956781, 6.019754], [2.735962, 9.956781, 9.029631], [4.311138, 0.058715, 1.504938], [4.311138, 0.058715, 4.514815], [4.311138, 0.058715, 7.524692], [1.615019, 3.909708, 1.504938], [1.615019, 3.909708, 4.514815], [1.615019, 3.909708, 7.524692], [1.615019, 3.909708, 10.534569], [4.132336, 4.01775, 1.504938], [4.132336, 4.01775, 4.514815], [4.132336, 4.01775, 7.524692], [-1.324289, 7.877501, 1.504938], [-1.324289, 7.877501, 4.514815], [-1.324289, 7.877501, 7.524692], [-1.324289, 7.877501, 10.534569], [1.308981, 7.993755, 1.504938], [1.308981, 7.993755, 4.514815], [1.308981, 7.993755, 7.524692], [-1.411767, 11.883042, 1.504938], [-1.411767, 11.883042, 4.514815], [-1.411767, 11.883042, 7.524692], [-1.411767, 11.883042, 10.534569], [2.973799, 4.062206, 0.0], [2.973799, 4.062206, 3.009877], [2.973799, 4.062206, 6.019754], [2.973799, 4.062206, 9.029631], [-0.103024, 7.811971, 3.009877], [-0.103024, 7.811971, 6.019754], [-0.103024, 7.811971, 9.029631], [1.385064, 1.917858, 1.504938], [1.385064, 1.917858, 4.514815], [1.385064, 1.917858, 7.524692], [1.520453, 10.008525, 1.504938], [1.520453, 10.008525, 4.514815], [1.520453, 10.008525, 7.524692], [1.520453, 10.008525, 10.534569], [4.359147, 1.108296, 0.0], [4.359147, 1.108296, 3.009877], [4.359147, 1.108296, 6.019754], [4.359147, 1.108296, 9.029631], [-1.46156, 10.830242, 3.009877], [-1.46156, 10.830242, 6.019754], [-1.46156, 10.830242, 9.029631], [-0.025392, 4.829126, 1.504938], [-0.025392, 4.829126, 4.514815], [-0.025392, 4.829126, 7.524692], [2.881826, 6.976373, 1.504938], [2.881826, 6.976373, 4.514815], [2.881826, 6.976373, 7.524692], [2.881826, 6.976373, 10.534569], [0.145768, 1.763473, 12.092947], [0.145768, 1.763473, 15.209702], [0.145768, 1.763473, 18.326457], [2.730091, 1.828496, 12.092947], [2.730091, 1.828496, 15.209702], [2.730091, 1.828496, 18.326457], [2.730091, 1.828496, -0.0], [0.08086, 5.777494, 12.092947], [0.08086, 5.777494, 15.209702], [0.08086, 5.777494, 18.326457], [2.831987, 6.11677, 12.092947], [2.831987, 6.11677, 15.209702], [2.831987, 6.11677, 18.326457], [2.831987, 6.11677, -0.0], [0.20731, 10.056605, 12.092947], [0.20731, 10.056605, 15.209702], [0.20731, 10.056605, 18.326457], [2.676841, 10.110533, 12.092947], [2.676841, 10.110533, 15.209702], [2.676841, 10.110533, 18.326457], [2.676841, 10.110533, -0.0], [4.335974, 0.114774, 10.53457], [4.335974, 0.114774, 13.651325], [4.335974, 0.114774, 16.76808], [4.335974, 0.114774, 19.884835], [1.464657, 3.661762, 13.651325], [1.464657, 3.661762, 16.76808], [1.464657, 3.661762, 19.884835], [4.296763, 3.858793, 10.53457], [4.296763, 3.858793, 13.651325], [4.296763, 3.858793, 16.76808], [4.296763, 3.858793, 19.884835], [-1.407776, 8.064167, 13.651325], [-1.407776, 8.064167, 16.76808], [-1.407776, 8.064167, 19.884835], [1.417323, 8.223108, 10.53457], [1.417323, 8.223108, 13.651325], [1.417323, 8.223108, 16.76808], [1.417323, 8.223108, 19.884835], [-1.449394, 11.843774, 13.651325], [-1.449394, 11.843774, 16.76808], [-1.449394, 11.843774, 19.884835], [2.943137, 3.968945, 12.092947], [2.943137, 3.968945, 15.209702], [2.943137, 3.968945, 18.326457], [-0.047449, 7.909539, 12.092947], [-0.047449, 7.909539, 15.209702], [-0.047449, 7.909539, 18.326457], [-0.047449, 7.909539, -0.0], [1.278497, 1.741991, 10.53457], [1.278497, 1.741991, 13.651325], [1.278497, 1.741991, 16.76808], [1.278497, 1.741991, 19.884835], [1.56791, 10.180794, 13.651325], [1.56791, 10.180794, 16.76808], [1.56791, 10.180794, 19.884835], [4.339036, 0.994394, 12.092947], [4.339036, 0.994394, 15.209702], [4.339036, 0.994394, 18.326457], [-1.466101, 10.881719, 12.092947], [-1.466101, 10.881719, 15.209702], [-1.466101, 10.881719, 18.326457], [-1.466101, 10.881719, -0.0], [0.01287, 4.787979, 10.53457], [0.01287, 4.787979, 13.651325], [0.01287, 4.787979, 16.76808], [0.01287, 4.787979, 19.884835], [2.881037, 7.112582, 13.651325], [2.881037, 7.112582, 16.76808], [2.881037, 7.112582, 19.884835]]}, "structure_after_relaxing_A": {"symbols": ["O", "O", "O", "O", "O", "O", "O", "O", "O", "O", "O", "O", "O", "O", "O", "O", "O", "O", "O", "O", "O", "O", "O", "O", "O", "O", "O", "O", "O", "O", "O", "O", "O", "O", "O", "O", "O", "O", "O", "O", "O", "O", "Al", "Al", "Al", "Al", "Ga", "Ga", "Ga", "Ga", "Ga", "Ga", "Ga", "Ga", "Ga", "Ga", "Ga", "Ga", "Ga", "Ga", "Ga", "Ga", "Ga", "Ga", "Ga", "Ga", "Ga", "Ga", "Ga", "Ga", "O", "O", "O", "O", "O", "O", "O", "O", "O", "O", "O", "O", "O", "O", "O", "O", "O", "O", "O", "O", "O", "O", "O", "O", "O", "O", "O", "O", "O", "O", "O", "O", "O", "O", "O", "O", "O", "O", "O", "O", "O", "O", "In", "In", "In", "In", "In", "In", "In", "Al", "Al", "Al", "Al", "Al", "Al", "Al", "Al", "Al", "Al", "Ga", "Ga", "Ga", "Ga", "Ga", "Ga", "Ga", "Ga", "Ga", "Ga", "Ga"], "cell": [[5.809, 0.0, 0.0], [-2.925066, 11.899769, 0.0], [0.0, 0.0, 21.443212]], "positions": [[0.19445, 1.892209, -0.114551], [0.164344, 1.992054, 2.985346], [0.160487, 1.993425, 6.019754], [0.207689, 1.900275, 9.110322], [2.785471, 2.115849, 3.011293], [2.79136, 2.129432, 6.019754], [2.77287, 2.078432, 9.055448], [0.049316, 5.772801, -0.026263], [0.026516, 5.870189, 2.99165], [0.03143, 5.880489, 6.019754], [0.055003, 5.914331, 9.029071], [2.815279, 5.888241, 3.025303], [2.842587, 5.92308, 6.019754], [2.823543, 5.895048, 9.039209], [0.183642, 10.000597, -0.102563], [0.125848, 9.840401, 2.998186], [0.115785, 9.829417, 6.019754], [0.12958, 9.869721, 9.031822], [2.730553, 10.002496, 3.000659], [2.735962, 9.956781, 6.019754], [2.732482, 10.013762, 9.057539], [4.32563, 0.094554, 1.465126], [4.311138, 0.058715, 4.514815], [4.321114, 0.081145, 7.544856], [1.604241, 3.868416, 1.486092], [1.615019, 3.909708, 4.514815], [1.606248, 3.895828, 7.525651], [1.546037, 3.770799, 10.438609], [4.107095, 3.993671, 1.5275], [4.132336, 4.01775, 4.514815], [4.137078, 4.012618, 7.494434], [-1.410678, 7.908042, 1.637586], [-1.324289, 7.877501, 4.514815], [-1.331928, 7.876168, 7.503412], [-1.365854, 7.951339, 10.402156], [1.363848, 8.038966, 1.578663], [1.308981, 7.993755, 4.514815], [1.318344, 8.006223, 7.517612], [-1.411749, 11.865624, 1.489567], [-1.411767, 11.883042, 4.514815], [-1.405759, 11.87207, 7.522101], [-1.416361, 11.886812, 10.562664], [2.943048, 3.992158, 0.046528], [2.964225, 4.030105, 3.033062], [2.973799, 4.062206, 6.019754], [2.956898, 4.004882, 8.95907], [-0.094041, 7.825915, 3.044303], [-0.103024, 7.811971, 6.019754], [-0.083804, 7.864789, 8.974882], [1.366674, 1.873736, 1.45101], [1.385064, 1.917858, 4.514815], [1.372844, 1.886899, 7.552932], [1.572523, 10.071818, 1.460792], [1.520453, 10.008525, 4.514815], [1.529293, 10.044055, 7.538677], [1.567463, 10.094459, 10.599154], [4.353871, 1.082357, -0.096793], [4.359802, 1.10526, 2.996404], [4.359147, 1.108296, 6.019754], [4.365134, 1.103329, 9.084665], [-1.448562, 10.832229, 3.006006], [-1.46156, 10.830242, 6.019754], [-1.450901, 10.85304, 9.050565], [-0.041468, 4.774572, 1.512181], [-0.025392, 4.829126, 4.514815], [-0.027729, 4.839863, 7.529278], [2.861965, 6.928143, 1.521439], [2.881826, 6.976373, 4.514815], [2.879594, 6.96575, 7.530913], [2.883406, 7.027657, 10.489967], [0.164738, 1.827273, 12.114295], [0.145768, 1.763473, 15.209702], [0.14786, 1.822397, 18.318372], [2.753646, 1.880237, 12.069398], [2.730091, 1.828496, 15.209702], [2.742912, 1.860699, 18.337813], [2.762711, 2.062201, -0.055773], [0.038911, 5.719241, 12.089576], [0.08086, 5.777494, 15.209702], [0.007691, 5.714445, 18.356862], [2.83625, 6.138457, 12.109535], [2.831987, 6.11677, 15.209702], [2.781249, 6.102593, 18.29756], [2.820823, 5.917195, -0.041765], [0.188153, 10.004757, 12.152156], [0.20731, 10.056605, 15.209702], [0.203486, 10.023048, 18.31901], [2.727185, 10.048413, 12.173776], [2.676841, 10.110533, 15.209702], [2.690321, 10.09845, 18.30257], [2.72134, 10.049477, -0.117931], [4.332626, 0.106119, 10.633934], [4.340874, 0.111945, 13.656658], [4.335974, 0.114774, 16.76808], [4.337065, 0.075562, 19.798624], [1.492185, 3.673292, 13.638706], [1.464657, 3.661762, 16.76808], [1.540249, 3.74218, 19.979039], [4.21142, 3.953466, 10.330303], [4.29504, 3.830821, 13.633803], [4.296763, 3.858793, 16.76808], [4.169648, 3.925161, 20.09222], [-1.396121, 8.048025, 13.639977], [-1.407776, 8.064167, 16.76808], [-1.449178, 7.987377, 19.881784], [1.355932, 8.073518, 10.457624], [1.396314, 8.205089, 13.643088], [1.417323, 8.223108, 16.76808], [1.403571, 8.159956, 19.882784], [-1.436226, 11.873542, 13.65967], [-1.449394, 11.843774, 16.76808], [-1.419123, 11.905234, 19.857248], [2.98742, 4.027366, 12.029477], [2.943137, 3.968945, 15.209702], [2.972863, 4.000054, 18.374065], [-0.078861, 7.845054, 12.046246], [-0.047449, 7.909539, 15.209702], [-0.060763, 7.85455, 18.338125], [-0.106086, 7.859463, 0.01542], [1.364569, 1.829783, 10.60685], [1.291218, 1.775901, 13.679786], [1.278497, 1.741991, 16.76808], [1.351014, 1.825584, 19.829465], [1.552715, 10.15469, 13.673418], [1.56791, 10.180794, 16.76808], [1.556205, 10.124009, 19.825987], [4.36267, 1.040863, 12.141344], [4.339036, 0.994394, 15.209702], [4.353856, 1.018125, 18.297751], [-1.450628, 10.896525, 12.115912], [-1.466101, 10.881719, 15.209702], [-1.456203, 10.875443, 18.327062], [-1.457159, 10.891367, -0.066368], [0.002717, 4.795096, 10.484953], [0.015894, 4.766777, 13.659148], [0.01287, 4.787979, 16.76808], [-0.022814, 4.721667, 19.930173], [2.876087, 7.125785, 13.661046], [2.881037, 7.112582, 16.76808], [2.847618, 7.011285, 19.905598]]}}, "run_times": ["r²SCAN relaxation of a strained layer in the DFT code (20 atoms): 46 s on 16 vCPUs (AMD EPYC).", "r²SCAN bands and permittivity of a strained layer in the DFT code (20 atoms): 107 s on 16 vCPUs (AMD EPYC).", "r²SCAN, HSE06, dielectric-dependent hybrid and spin–orbit levels of a strained layer in the DFT code (20 atoms): 70 s on 16 vCPUs (AMD EPYC).", "r²SCAN relaxation of a strained layer in the DFT code (20 atoms): 64 s on 16 vCPUs (AMD EPYC).", "r²SCAN bands and permittivity of a strained layer in the DFT code (20 atoms): 416 s on 16 vCPUs (AMD EPYC).", "r²SCAN, HSE06, dielectric-dependent hybrid and spin–orbit levels of a strained layer in the DFT code (20 atoms): 196 s on 16 vCPUs (Intel Xeon).", "r²SCAN relaxation of the superlattice (140 atoms): 223 s on 16 vCPUs (Intel Xeon)."]}